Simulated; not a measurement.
{"series": "Ions by the loss of O from La(O)X, in the gas", "what_changes": "the ligand X", "about": "These values are gathered from the members' own records, and the series may have further members that aren't given here. A pair of members is compared in the methods that have both. The methods disagree on it if two put it in opposite orders, each by more than any stated margin, and it's otherwise too close to tell if one is within that margin. Signs are counted likewise. A percentage is null where the mean size is within the margin. Agreement between methods doesn't show that they're right.", "quantities": [{"quantity": "the threshold at 0 K of dissociative attachment, with the electron on what is lost, in eV", "methods_and_checks": ["A threshold is the least energy that an electron has to bring for the parts at rest, with no barrier or resonance calculated, and a negative one means that the step gives out energy. Single points in PySCF, in a triple-zeta basis with diffuse functions (quadruple zeta for CCSD(T)), on ωB97X-D3(BJ) structures, with a shared spin–orbit shift and, unless the value is vertical, zero-point energy. A member may never have been made. Each ion has the lowest form that any start reached. Other isomers weren't searched for, and may lie lower. Thresholds of attachment aren't checked against measurements."], "members": [{"member": "e⁻ + LaOF → LaF + O⁻ (X = F)", "note": "In ωB97M-V, LaF is a mixture of spins (⟨S²⟩ is 0.21, against 0.00 for a pure singlet), and no energy is corrected for that.", "ωB97M-V": 5.79, "PBE0-D3(BJ)": 5.81, "r²SCAN-D4": 5.86, "B2GP-PLYP-D3(BJ)": 5.89, "CCSD(T)": 5.95}, {"member": "e⁻ + LaOCl → LaCl + O⁻ (X = Cl)", "note": "The methods disagree on the spin of LaCl: the triplet is lower in r²SCAN-D4, by up to 0.02 eV. The relaxed LaCl is taken as the singlet in every method. In ωB97M-V, LaCl is a mixture of spins (⟨S²⟩ is 0.33, against 0.00 for a pure singlet), and no energy is corrected for that.", "ωB97M-V": 6.14, "PBE0-D3(BJ)": 6.1, "r²SCAN-D4": 6.15, "B2GP-PLYP-D3(BJ)": 6.2, "CCSD(T)": 6.32}, {"member": "e⁻ + LaOBr → LaBr + O⁻ (X = Br)", "note": "The methods disagree on the spin of LaBr: the triplet is lower in r²SCAN-D4, by up to 0.03 eV. The relaxed LaBr is taken as the singlet in every method. In ωB97M-V, LaBr is a mixture of spins (⟨S²⟩ is 0.35, against 0.00 for a pure singlet), and no energy is corrected for that.", "ωB97M-V": 6.2, "PBE0-D3(BJ)": 6.15, "r²SCAN-D4": 6.19, "B2GP-PLYP-D3(BJ)": 6.23, "CCSD(T)": 6.38}, {"member": "e⁻ + LaO(OH) → La(OH) + O⁻ (X = OH, hydroxo)", "ωB97M-V": 5.65, "PBE0-D3(BJ)": 5.7, "r²SCAN-D4": 5.79, "B2GP-PLYP-D3(BJ)": 5.74, "CCSD(T)": 5.74}], "agreement": {"margin": 0.05, "all methods": {"on_each_member's_sign": {"agree": 4, "disagree": 0}, "on_each_pair's_order": {"agree": 5, "disagree": 0, "too_close_to_tell": 1}}, "PBE0-D3(BJ) against ωB97M-V": {"on_each_member's_sign": {"agree": 4, "disagree": 0}, "on_each_pair's_order": {"agree": 5, "disagree": 0, "too_close_to_tell": 1}, "mean_difference": -0.005, "mean_absolute_difference_as_percent_of_the_mean_size": 0.7, "mean_absolute_difference_in_changes_between_members_as_percent_of_their_mean_size": 18.0}, "r²SCAN-D4 against ωB97M-V": {"on_each_member's_sign": {"agree": 4, "disagree": 0}, "on_each_pair's_order": {"agree": 5, "disagree": 0, "too_close_to_tell": 1}, "mean_difference": 0.0525, "mean_absolute_difference_as_percent_of_the_mean_size": 1.0, "mean_absolute_difference_in_changes_between_members_as_percent_of_their_mean_size": 25.5}, "B2GP-PLYP-D3(BJ) against ωB97M-V": {"on_each_member's_sign": {"agree": 4, "disagree": 0}, "on_each_pair's_order": {"agree": 5, "disagree": 0, "too_close_to_tell": 1}, "mean_difference": 0.07, "mean_absolute_difference_as_percent_of_the_mean_size": 1.2, "mean_absolute_difference_in_changes_between_members_as_percent_of_their_mean_size": 12.0}, "CCSD(T) against ωB97M-V": {"on_each_member's_sign": {"agree": 4, "disagree": 0}, "on_each_pair's_order": {"agree": 6, "disagree": 0}, "mean_difference": 0.153, "mean_absolute_difference_as_percent_of_the_mean_size": 2.6, "mean_absolute_difference_in_changes_between_members_as_percent_of_their_mean_size": 14.5}}}, {"quantity": "the threshold at 0 K of dissociative ionisation, in eV", "methods_and_checks": ["A threshold is the least energy that an electron has to bring for the parts at rest, with no barrier or resonance calculated, and a negative one means that the step gives out energy. Single points in PySCF, in a triple-zeta basis with diffuse functions (quadruple zeta for CCSD(T)), on ωB97X-D3(BJ) structures, with a shared spin–orbit shift and, unless the value is vertical, zero-point energy. A member may never have been made. Each ion has the lowest form that any start reached. Other isomers weren't searched for, and may lie lower. The check that follows covers only the members that are marked as within it. On 16 measured thresholds of dissociative ionisation (of halomethanes, three hydrides and three carbonyls), ωB97M-V is off by a mean of 0.25 eV (2.1%), which passes the limit of 3% that was set beforehand, as do its trends."], "members": [{"member": "e⁻ + LaOF → LaF⁺ + O + 2 e⁻ (X = F)", "ωB97M-V": 12.77, "PBE0-D3(BJ)": 12.73, "r²SCAN-D4": 12.93, "B2GP-PLYP-D3(BJ)": 12.88, "CCSD(T)": 12.98}, {"member": "e⁻ + LaOCl → LaCl⁺ + O + 2 e⁻ (X = Cl)", "ωB97M-V": 13.23, "PBE0-D3(BJ)": 13.13, "r²SCAN-D4": 13.35, "B2GP-PLYP-D3(BJ)": 13.28, "CCSD(T)": 13.45}, {"member": "e⁻ + LaOBr → LaBr⁺ + O + 2 e⁻ (X = Br)", "ωB97M-V": 13.29, "PBE0-D3(BJ)": 13.17, "r²SCAN-D4": 13.39, "B2GP-PLYP-D3(BJ)": 13.3, "CCSD(T)": 13.52}, {"member": "e⁻ + LaO(OH) → La(OH)⁺ + O + 2 e⁻ (X = OH, hydroxo)", "ωB97M-V": 12.46, "PBE0-D3(BJ)": 12.39, "r²SCAN-D4": 12.61, "B2GP-PLYP-D3(BJ)": 12.56, "CCSD(T)": 12.67}], "agreement": {"margin": 0.05, "all methods": {"on_each_member's_sign": {"agree": 4, "disagree": 0}, "on_each_pair's_order": {"agree": 5, "disagree": 0, "too_close_to_tell": 1}}, "PBE0-D3(BJ) against ωB97M-V": {"on_each_member's_sign": {"agree": 4, "disagree": 0}, "on_each_pair's_order": {"agree": 5, "disagree": 0, "too_close_to_tell": 1}, "mean_difference": -0.0825, "mean_absolute_difference_as_percent_of_the_mean_size": 0.6, "mean_absolute_difference_in_changes_between_members_as_percent_of_their_mean_size": 9.2}, "r²SCAN-D4 against ωB97M-V": {"on_each_member's_sign": {"agree": 4, "disagree": 0}, "on_each_pair's_order": {"agree": 5, "disagree": 0, "too_close_to_tell": 1}, "mean_difference": 0.132, "mean_absolute_difference_as_percent_of_the_mean_size": 1.0, "mean_absolute_difference_in_changes_between_members_as_percent_of_their_mean_size": 7.1}, "B2GP-PLYP-D3(BJ) against ωB97M-V": {"on_each_member's_sign": {"agree": 4, "disagree": 0}, "on_each_pair's_order": {"agree": 5, "disagree": 0, "too_close_to_tell": 1}, "mean_difference": 0.0675, "mean_absolute_difference_as_percent_of_the_mean_size": 0.5, "mean_absolute_difference_in_changes_between_members_as_percent_of_their_mean_size": 11.9}, "CCSD(T) against ωB97M-V": {"on_each_member's_sign": {"agree": 4, "disagree": 0}, "on_each_pair's_order": {"agree": 6, "disagree": 0}, "mean_difference": 0.217, "mean_absolute_difference_as_percent_of_the_mean_size": 1.7, "mean_absolute_difference_in_changes_between_members_as_percent_of_their_mean_size": 2.4}}}, {"quantity": "the threshold at 0 K of dissociative attachment, with the electron on what remains, in eV", "methods_and_checks": ["A threshold is the least energy that an electron has to bring for the parts at rest, with no barrier or resonance calculated, and a negative one means that the step gives out energy. Single points in PySCF, in a triple-zeta basis with diffuse functions (quadruple zeta for CCSD(T)), on ωB97X-D3(BJ) structures, with a shared spin–orbit shift and, unless the value is vertical, zero-point energy. A member may never have been made. Each ion has the lowest form that any start reached. Other isomers weren't searched for, and may lie lower. Thresholds of attachment aren't checked against measurements."], "members": [{"member": "e⁻ + LaOF → LaF⁻ + O (X = F)", "note": "In the reference determinant of B2GP-PLYP-D3(BJ), LaF⁻ is a mixture of spins (⟨S²⟩ is 0.90, against 0.75 for a pure doublet), which makes B2GP-PLYP-D3(BJ) less sure.", "ωB97M-V": 6.62, "PBE0-D3(BJ)": 6.43, "r²SCAN-D4": 6.65, "B2GP-PLYP-D3(BJ)": 6.6, "CCSD(T)": 6.54}, {"member": "e⁻ + LaOCl → LaCl⁻ + O (X = Cl)", "note": "In the reference determinant of B2GP-PLYP-D3(BJ), LaCl⁻ is a mixture of spins (⟨S²⟩ is 1.04, against 0.75 for a pure doublet), which makes B2GP-PLYP-D3(BJ) less sure.", "ωB97M-V": 6.72, "PBE0-D3(BJ)": 6.53, "r²SCAN-D4": 6.73, "B2GP-PLYP-D3(BJ)": 6.68, "CCSD(T)": 6.63}, {"member": "e⁻ + LaOBr → LaBr⁻ + O (X = Br)", "note": "In the reference determinant of B2GP-PLYP-D3(BJ), LaBr⁻ is a mixture of spins (⟨S²⟩ is 1.09, against 0.75 for a pure doublet), which makes B2GP-PLYP-D3(BJ) less sure.", "ωB97M-V": 6.73, "PBE0-D3(BJ)": 6.54, "r²SCAN-D4": 6.74, "B2GP-PLYP-D3(BJ)": 6.69, "CCSD(T)": 6.65}, {"member": "e⁻ + LaO(OH) → La(OH)⁻ + O (X = OH, hydroxo)", "note": "In the reference determinant of B2GP-PLYP-D3(BJ), La(OH)⁻ is a mixture of spins (⟨S²⟩ is 0.93, against 0.75 for a pure doublet), which makes B2GP-PLYP-D3(BJ) less sure.", "ωB97M-V": 6.78, "PBE0-D3(BJ)": 6.58, "r²SCAN-D4": 6.79, "B2GP-PLYP-D3(BJ)": 6.76, "CCSD(T)": 6.67}], "agreement": {"margin": 0.05, "all methods": {"on_each_member's_sign": {"agree": 4, "disagree": 0}, "on_each_pair's_order": {"agree": 3, "disagree": 0, "too_close_to_tell": 3}}, "PBE0-D3(BJ) against ωB97M-V": {"on_each_member's_sign": {"agree": 4, "disagree": 0}, "on_each_pair's_order": {"agree": 3, "disagree": 0, "too_close_to_tell": 3}, "mean_difference": -0.193, "mean_absolute_difference_as_percent_of_the_mean_size": 2.9, "mean_absolute_difference_in_changes_between_members_as_percent_of_their_mean_size": 6.1}, "r²SCAN-D4 against ωB97M-V": {"on_each_member's_sign": {"agree": 4, "disagree": 0}, "on_each_pair's_order": {"agree": 4, "disagree": 0, "too_close_to_tell": 2}, "mean_difference": 0.015, "mean_absolute_difference_as_percent_of_the_mean_size": 0.2, "mean_absolute_difference_in_changes_between_members_as_percent_of_their_mean_size": 12.2}, "B2GP-PLYP-D3(BJ) against ωB97M-V": {"on_each_member's_sign": {"agree": 4, "disagree": 0}, "on_each_pair's_order": {"agree": 4, "disagree": 0, "too_close_to_tell": 2}, "mean_difference": -0.03, "mean_absolute_difference_as_percent_of_the_mean_size": 0.4, "mean_absolute_difference_in_changes_between_members_as_percent_of_their_mean_size": 16.3}, "CCSD(T) against ωB97M-V": {"on_each_member's_sign": {"agree": 4, "disagree": 0}, "on_each_pair's_order": {"agree": 3, "disagree": 0, "too_close_to_tell": 3}, "mean_difference": -0.09, "mean_absolute_difference_as_percent_of_the_mean_size": 1.3, "mean_absolute_difference_in_changes_between_members_as_percent_of_their_mean_size": 20.4}}}]}